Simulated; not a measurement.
{"material": "amorphous SiO₂/largely crystalline HfO₂ with an oxide layer of 75% Gd and 25% Sr", "family": "dipole layers between amorphous silica and largely crystalline hafnia", "design": {"dopant": "Sr", "codopant": "Gd", "share": 75}, "added_cations_1e14_per_cm2": {"Gd": 5.44, "Sr": 1.81}, "method": "Learned potentials made this structure. NEP89 quenched the two films, and PET-MAD relaxed them, and then, with every mass set to 25 u, melted the middle of the stack at 5000 K, held it at 3200 K for 4.5 ps, cooled it to 1400 K in 9 ps and then to 100 K, and relaxed it. r²SCAN in VASP at 420 eV (PAW, Γ point, dipole correction) then relaxed it for up to 12 steps, towards 0.12 eV/Å. Atoms tagged 0 stayed where the potentials put them, and those tagged 2 moved as one body. A threshold shift is the vacuum step of a blank, which is the same stack with a layer of HfO₂, less this stack's. The learned potential is poor for open 4f shells, so it melted Y in place of Gd, and only the DFT relaxation tells the two apart. There Gd is trivalent, with its 4f electrons held in the core, so their levels are left out of the gap. Our DFT code has no PAW file of Eu, Gd or Yb with 4f in the core, so VASP calculated these cells. The undoped ones are our DFT code's.", "check_against_measurements": "This method missed its check: for six elements, differences between mean shifts were 0.32 V off, where 0.25 was allowed and predicting no change gives 0.44. That supports a large change's direction, and not its size. The other quantities are unchecked. Measured with Gd alone, in other stacks: about −0.35 V from a cap of unknown dose, though +0.11 V without the gate's silicon overlayer (Caraveo-Frescas et al., Applied Physics Letters, 2012). Measured with Sr alone, in other stacks: the most negative of five caps of unknown dose (Kirsch et al., Applied Physics Letters, 2008), whose shifts were 0.25 to 0.6 V in size (Sivasubramani et al., VLSI Symposium 2007).", "limits": "There is no silicon channel, gate metal or fixed charge, and the layer was put at the interface by hand. The potentials have no explicit long-range electrostatics. PET-MAD's energies favour large dipoles more than r²SCAN's do, so it probably exaggerates differences between layers. The slab's free faces can set its gap. The melt's height is fixed by an assumed volume for each oxide, which the added thickness mostly repeats.", "note": "This is one small glass. Its step scatters from glass to glass by 0.6 to 1.2 V, depending on the layer, so only the mean of many is a prediction. A state's shares are of its weight inside VASP's PAW spheres, and another division would give other shares.", "zero_of_the_shifts": "The blank only adds HfO₂ to HfO₂, which should shift nothing, yet its vacuum step lies 0.26 ± 0.05 V from that of the stack with no layer, for an unknown cause. So the zero of these shifts is unsure by about that much, and those from the blank were mostly more negative than the measured ones.", "threshold_shift_of_all_cells_V": {"mean": -0.618, "standard_error": 0.074, "cells": 128, "mean_from_the_stack_with_no_layer": -0.353}, "r2SCAN": {"vacuum_step_hafnia_less_silica_eV": -1.325, "slab_gap_eV": 4.178, "highest_filled_state_shares": {"O": 0.87, "Si": 0.0, "Hf": 0.02, "Gd": 0.1, "Sr": 0.01}, "lowest_empty_state_shares": {"O": 0.23, "Si": 0.02, "Hf": 0.41, "Gd": 0.32, "Sr": 0.01}, "threshold_shift_V": 0.035, "largest_force_left_eV_per_angstrom": 0.161, "dopants": {"Gd": {"effective_coordination_number": 4.9, "oxygen_bond_angstrom": 2.267, "share_of_its_oxygens_on_Si": 0.29, "share_of_its_oxygens_on_Hf": 0.67}, "Sr": {"effective_coordination_number": 5.36, "oxygen_bond_angstrom": 2.538, "share_of_its_oxygens_on_Si": 0.33, "share_of_its_oxygens_on_Hf": 0.83}}, "Si_O_Si_bridges": 42, "oxygens_on_one_Si": 12, "O_O_bonds": 0}, "structure_from_the_learned_potentials": {"cell_angstrom": [10.5, 10.5, 29.0], "elements": "O O O Si O Si Si Si Si O O O Si O O Si O O Si O Si O O Si O Si O Si O Si O O O O O Si O O Si O Si O O O O O O Si O O O O O O O Si O Si Si Si Si O Si O O O O O Si O O O O Hf O Hf Hf O O O O O O O O O Hf Hf O O O Hf O Hf O O O O Hf O Hf O O O Hf O Hf Hf O O O O Hf Hf Hf O Hf Hf O Hf O O O Hf Hf Hf O O O Hf O Hf O O O O O O O O Hf O O O Gd O Gd O Gd O O Gd O O O Gd Gd O O O Sr O Sr", "tags": "1010011110010111110000110000100011111101010100100001000111101011010101002212212212222111212111222221221121112122122111121111221212211121211112221111111111111111111", "positions_angstrom": [[2.62, 5.62, 10.447], [8.64, 5.703, 7.532], [2.386, 9.872, 9.036], [5.654, 4.928, 6.722], [6.681, 10.021, 8.831], [6.084, 0.977, 9.138], [0.041, 5.145, 13.533], [2.531, 6.056, 12.03], [1.644, 4.87, 9.294], [6.353, 4.644, 8.168], [8.553, 8.902, 7.413], [1.023, 6.162, 12.688], [1.719, 0.686, 8.513], [8.143, 1.851, 14.088], [7.2, 5.972, 11.713], [8.633, 0.88, 10.709], [4.835, 0.951, 10.197], [9.547, 2.182, 10.746], [2.967, 1.622, 5.944], [2.766, 3.223, 5.632], [8.082, 9.222, 8.911], [2.188, 3.916, 8.001], [8.19, 7.974, 9.897], [0.614, 2.47, 10.827], [8.873, 7.211, 5.384], [7.969, 4.474, 8.378], [9.904, 9.843, 5.372], [2.728, 4.519, 6.586], [0.482, 8.658, 15.0], [0.227, 0.651, 5.914], [0.451, 7.987, 6.754], [4.494, 1.259, 5.45], [9.394, 4.742, 12.458], [9.187, 10.269, 9.602], [8.37, 4.532, 9.925], [2.487, 8.336, 9.405], [1.422, 1.566, 9.79], [5.824, 8.176, 12.026], [8.563, 2.838, 5.991], [3.775, 2.194, 12.358], [8.208, 5.837, 5.961], [7.289, 1.562, 10.063], [2.876, 1.287, 7.538], [7.197, 3.408, 12.037], [8.455, 3.114, 7.604], [5.592, 3.574, 5.856], [3.355, 4.97, 12.914], [9.53, 8.482, 6.2], [0.432, 0.506, 7.529], [6.58, 5.996, 5.914], [1.726, 0.815, 5.251], [1.229, 8.074, 10.403], [4.114, 5.325, 6.848], [0.811, 6.047, 8.54], [7.326, 1.817, 5.575], [6.929, 7.194, 12.731], [3.959, 9.998, 12.241], [4.657, 0.989, 11.822], [4.304, 8.481, 11.665], [1.43, 6.865, 7.288], [6.898, 2.411, 13.268], [1.761, 5.754, 6.137], [8.075, 4.64, 11.506], [0.744, 3.984, 10.27], [8.563, 4.352, 5.305], [3.22, 7.529, 12.506], [5.712, 1.647, 7.689], [3.956, 8.218, 10.136], [5.797, 2.002, 6.118], [8.289, 7.984, 13.087], [2.737, 7.598, 7.918], [9.898, 2.016, 5.61], [8.132, 3.127, 21.935], [9.606, 10.126, 23.32], [8.864, 0.866, 16.471], [9.607, 3.126, 23.32], [1.768, 8.376, 22.217], [1.085, 2.186, 12.304], [0.402, 4.874, 23.687], [2.881, 6.626, 21.932], [9.613, 8.632, 19.442], [5.602, 6.628, 21.738], [8.46, 1.378, 23.748], [3.209, 4.876, 23.746], [8.13, 6.629, 21.936], [7.083, 10.063, 18.215], [2.928, 1.452, 18.556], [2.395, 2.597, 13.746], [0.401, 8.377, 23.69], [4.053, 3.198, 18.251], [5.601, 10.126, 21.739], [5.516, 10.205, 19.584], [3.695, 6.206, 18.714], [7.947, 8.203, 18.335], [0.355, 3.126, 21.732], [5.65, 1.376, 23.695], [2.884, 3.126, 21.932], [8.461, 8.378, 23.749], [4.355, 3.125, 23.322], [3.62, 8.572, 15.877], [7.019, 1.378, 22.224], [3.208, 1.377, 23.745], [9.284, 6.563, 18.07], [3.458, 3.541, 15.274], [7.02, 4.877, 22.222], [9.206, 3.241, 18.227], [4.753, 4.842, 14.377], [0.426, 10.116, 19.668], [0.352, 10.125, 21.733], [1.5, 2.903, 17.889], [0.353, 6.627, 21.733], [8.462, 4.879, 23.747], [5.366, 6.716, 19.606], [7.017, 8.378, 22.225], [1.771, 4.875, 22.217], [6.894, 1.411, 20.099], [10.148, 7.297, 16.154], [0.311, 6.771, 19.413], [6.867, 8.28, 20.122], [4.352, 10.126, 23.323], [8.441, 8.342, 16.297], [6.317, 4.88, 19.982], [0.979, 4.914, 19.864], [5.642, 3.001, 19.515], [1.769, 1.377, 22.216], [9.606, 6.627, 23.32], [1.248, 6.926, 17.517], [5.65, 4.876, 23.692], [0.804, 3.912, 14.24], [4.353, 6.625, 23.322], [5.605, 3.126, 21.738], [8.142, 1.395, 18.215], [9.647, 1.131, 19.578], [2.55, 0.914, 14.715], [3.208, 8.376, 23.744], [4.373, 8.564, 19.68], [0.401, 1.377, 23.688], [4.291, 0.067, 17.872], [6.319, 9.792, 15.056], [1.652, 10.288, 18.11], [0.228, 3.026, 19.438], [2.88, 10.127, 21.932], [8.13, 10.127, 21.936], [5.649, 8.376, 23.697], [5.695, 7.853, 15.785], [6.056, 1.133, 12.657], [9.678, 8.504, 11.276], [4.424, 5.86, 15.975], [2.963, 8.469, 18.023], [6.008, 3.269, 14.345], [1.606, 1.439, 20.124], [2.433, 9.328, 14.348], [4.331, 1.383, 20.02], [1.575, 8.295, 20.024], [9.848, 5.828, 14.856], [2.949, 4.768, 17.276], [8.325, 10.107, 14.601], [8.782, 10.463, 12.043], [6.269, 7.185, 17.832], [6.528, 2.489, 17.76], [5.21, 1.305, 15.902], [6.123, 6.523, 14.01], [9.462, 3.111, 15.78]]}, "structure_after_r2SCAN": {"cell_angstrom": [10.5, 10.5, 29.0], "elements": "O O O Si O Si Si Si Si O O O Si O O Si O O Si O Si O O Si O Si O Si O Si O O O O O Si O O Si O Si O O O O O O Si O O O O O O O Si O Si Si Si Si O Si O O O O O Si O O O O Hf O Hf Hf O O O O O O O O O Hf Hf O O O Hf O Hf O O O O Hf O Hf O O O Hf O Hf Hf O O O O Hf Hf Hf O Hf Hf O Hf O O O Hf Hf Hf O O O Hf O Hf O O O O O O O O Hf O O O Gd O Gd O Gd O O Gd O O O Gd Gd O O O Sr O Sr", "tags": "1010011110010111110000110000100011111101010100100001000111101011010101002212212212222111212111222221221121112122122111121111221212211121211112221111111111111111111", "positions_angstrom": [[2.679, 5.667, 10.356], [8.64, 5.703, 7.532], [2.36, 9.868, 9.043], [5.654, 4.928, 6.722], [6.681, 10.021, 8.831], [6.084, 0.979, 9.118], [0.041, 5.243, 13.426], [2.538, 6.117, 11.93], [1.668, 4.877, 9.281], [6.353, 4.644, 8.168], [8.553, 8.902, 7.413], [1.017, 6.263, 12.576], [1.719, 0.686, 8.513], [8.208, 1.979, 13.865], [7.243, 6.044, 11.57], [8.64, 0.905, 10.649], [4.817, 0.969, 10.139], [9.542, 2.212, 10.648], [2.967, 1.622, 5.944], [2.766, 3.223, 5.632], [8.082, 9.222, 8.911], [2.188, 3.916, 8.001], [8.223, 7.977, 9.894], [0.602, 2.481, 10.803], [8.873, 7.211, 5.384], [7.969, 4.474, 8.378], [9.904, 9.843, 5.372], [2.728, 4.519, 6.586], [0.167, 8.858, 14.718], [0.227, 0.651, 5.914], [0.451, 7.987, 6.754], [4.494, 1.259, 5.45], [9.402, 4.763, 12.385], [9.189, 10.284, 9.559], [8.455, 4.547, 9.883], [2.535, 8.337, 9.393], [1.44, 1.583, 9.785], [5.865, 8.243, 11.981], [8.563, 2.838, 5.991], [3.719, 2.21, 12.264], [8.208, 5.837, 5.961], [7.283, 1.577, 10.034], [2.876, 1.287, 7.538], [7.133, 3.502, 11.904], [8.455, 3.114, 7.604], [5.592, 3.574, 5.856], [3.311, 4.967, 12.79], [9.53, 8.482, 6.2], [0.432, 0.506, 7.529], [6.58, 5.996, 5.914], [1.726, 0.815, 5.251], [1.335, 8.057, 10.459], [4.114, 5.325, 6.848], [0.811, 6.047, 8.54], [7.326, 1.817, 5.575], [6.938, 7.2, 12.641], [3.96, 10.033, 12.162], [4.644, 1.026, 11.753], [4.348, 8.52, 11.603], [1.43, 6.865, 7.288], [6.897, 2.513, 13.152], [1.761, 5.754, 6.137], [8.088, 4.69, 11.432], [0.819, 4.011, 10.327], [8.563, 4.352, 5.305], [3.286, 7.541, 12.426], [5.712, 1.647, 7.689], [4.032, 8.257, 10.068], [5.797, 2.002, 6.118], [8.286, 7.978, 13.045], [2.737, 7.598, 7.918], [9.898, 2.016, 5.61], [7.784, 3.385, 21.583], [9.258, 10.384, 22.968], [8.651, 0.996, 16.325], [9.26, 3.384, 22.968], [1.421, 8.634, 21.865], [0.985, 2.135, 12.298], [0.054, 5.132, 23.336], [2.534, 6.884, 21.58], [9.317, 8.907, 19.092], [5.255, 6.886, 21.386], [8.113, 1.635, 23.396], [2.862, 5.134, 23.394], [7.782, 6.887, 21.584], [6.744, 10.298, 17.897], [2.602, 1.715, 18.216], [2.357, 2.675, 13.627], [0.053, 8.635, 23.338], [3.638, 3.522, 18.088], [5.254, 10.384, 21.387], [5.184, 10.461, 19.256], [3.4, 6.47, 18.387], [7.65, 8.454, 18.046], [0.007, 3.383, 21.38], [5.302, 1.634, 23.343], [2.536, 3.384, 21.58], [8.113, 8.636, 23.397], [4.008, 3.383, 22.97], [3.389, 8.721, 15.564], [6.671, 1.635, 21.872], [2.86, 1.635, 23.393], [8.998, 6.798, 17.824], [3.466, 3.541, 15.132], [6.672, 5.135, 21.87], [8.859, 3.48, 17.946], [4.694, 4.874, 14.239], [0.1, 10.387, 19.327], [0.005, 10.383, 21.381], [1.102, 3.106, 17.506], [0.005, 6.885, 21.381], [8.114, 5.137, 23.396], [5.068, 6.953, 19.28], [6.669, 8.636, 21.873], [1.423, 5.133, 21.865], [6.554, 1.657, 19.779], [9.873, 7.479, 15.906], [0.014, 7.024, 19.119], [6.563, 8.522, 19.798], [4.005, 10.384, 22.971], [8.165, 8.493, 16.038], [6.009, 5.124, 19.666], [0.678, 5.156, 19.527], [5.286, 3.261, 19.199], [1.422, 1.635, 21.864], [9.258, 6.885, 22.968], [0.948, 7.159, 17.22], [5.302, 5.134, 23.34], [0.874, 4.06, 14.136], [4.005, 6.883, 22.97], [5.257, 3.383, 21.386], [7.8, 1.65, 17.959], [9.32, 1.397, 19.294], [2.41, 1.004, 14.597], [2.86, 8.634, 23.392], [4.094, 8.802, 19.353], [0.053, 1.635, 23.336], [3.952, 0.299, 17.566], [6.164, 9.914, 14.754], [1.316, 10.566, 17.774], [-0.102, 3.271, 19.122], [2.533, 10.385, 21.581], [7.782, 10.385, 21.584], [5.301, 8.634, 23.345], [5.496, 7.988, 15.49], [6.041, 1.224, 12.569], [9.714, 8.484, 11.296], [4.156, 6.025, 15.663], [2.666, 8.73, 17.702], [6.015, 3.341, 14.24], [1.287, 1.709, 19.774], [2.19, 9.446, 14.043], [3.998, 1.614, 19.679], [1.251, 8.577, 19.703], [9.811, 5.914, 14.719], [2.604, 5.041, 16.948], [8.242, 10.221, 14.393], [8.791, 10.487, 11.985], [6.027, 7.357, 17.546], [6.154, 2.697, 17.474], [5.021, 1.353, 15.62], [6.108, 6.481, 13.868], [9.555, 3.119, 15.621]]}, "run_times": ["melt and quench of 2 cells with the learned potential PET-MAD, 64 runs (163 atoms): 2,127 to 6,183 s each on 4 vCPUs (AMD EPYC, Intel Xeon).", "r²SCAN relaxation in VASP, 128 runs (163 atoms): 764 to 6,133 s each on 16 vCPUs (AMD EPYC, Intel Xeon).", "HSE06 single point in VASP, 4 runs (163 atoms): 1,410 to 1,821 s each on 16 vCPUs (AMD EPYC, Intel Xeon)."]}